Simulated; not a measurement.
{"formula": "KSbSe2", "space_group": "P-1", "property": "Bader charges", "method": {"name": "r²SCAN+rVV10, with Bader's analysis of the density", "program": "our DFT code", "known_error": "In our tests on over 100 crystals, our DFT code's and VASP's mean charges of an element differed by 0.01 e in the median, and by about 0.3 e at most, in perchlorates, where our DFT code's match a calculation with all the electrons."}, "notes": ["Sites are numbered by element in the order of the structure's list, and are given only where an element's atoms differ by 0.05 e or more.", "A Bader charge is not an oxidation state: in a salt it's usually smaller, and in an alloy it also counts how the atoms share the space.", "Our own script averages the atoms' charges, and gives any maximum of the density on a bond between two like atoms of a non-metal or metalloid to those atoms.", "The values leave out spin–orbit coupling.", "The remaining notes are on the crystal's structure and ground state.", "The gap in r²SCAN+rVV10 is typically 20 to 30% too narrow, by our tests."], "values": {"mean_charges_e": {"K": 0.81, "Sb": 0.92, "Se": -0.87}, "charges_of_unlike_sites_e": {"Se1": -0.91, "Se2": -0.84, "Se3": -0.83, "Se4": -0.89}, "mean_basin_volumes_Å3": {"K": 21.0, "Sb": 27.3, "Se": 36.3}}, "structure": {"cell": {"a": 6.435, "b": 6.435, "c": 12.427, "alpha": 99.34, "beta": 99.13, "gamma": 103.32}, "sites": [["K", "2i", 0.063, 0.3236, 0.1538], ["K", "2i", 0.4125, 0.7244, 0.5868], ["Sb", "2i", 0.0772, 0.1989, 0.65], ["Sb", "2i", 0.4897, 0.7742, 0.087], ["Se", "2i", 0.0681, 0.216, 0.4066], ["Se", "2i", 0.1009, 0.2142, 0.8796], ["Se", "2i", 0.4757, 0.8155, 0.8628], ["Se", "2i", 0.493, 0.2524, 0.6753]], "relaxed_in": "r²SCAN+rVV10", "starting_structure": "a measured one from the Crystallography Open Database"}, "ground_state": {"method": "r²SCAN+rVV10", "program": "our DFT code", "energy_above_hull_meV_per_atom": 0, "magnetic_order": "none"}, "run_times": {"this_property": ["Our DFT code, r²SCAN+rVV10 single point with Bader charges (16 atoms, 100 k-points): 32 s on 16 vCPUs (AMD EPYC)."]}}